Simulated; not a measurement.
{"formula": "(C6H10N2)Br2", "space_group": "P-1", "property": "electric field gradients and quadrupole couplings", "method": {"name": "r²SCAN+rVV10", "program": "dft", "known_error": "In our tests on 74 crystals, 83 quadrupole couplings of various elements lay typically 10% from the measured ones, and within 25% four times in five, though small ones can be far off."}, "notes": ["The gradients are for atoms at rest. Vzz is the tensor's principal value of largest size. A coupling is the size of eQVzz/h, for the isotope's tabulated quadrupole moment Q (Stone, IAEA, INDC(NDS)-0833, 2021). A site's number counts its element's sites in the structure's order.", "Our tests had no ²H, and no ¹⁴N in a molecule. Where water or a CH₃, NH₃ or NH₄ group turns, a measured coupling is an average, and can be far smaller.", "The remaining notes are on the crystal's structure and ground state.", "In a crystal of molecules, the gap in r²SCAN+rVV10 was typically 35 to 45% narrower than by G₀W₀ in our tests."], "caution": "Some of these results are doubtful; see the notes after them.", "structure": {"cell": {"a": 4.445, "b": 6.086, "c": 8.5, "alpha": 103.7, "beta": 103.68, "gamma": 101.77}, "sites": [["C", "2i", 0.057, 0.2201, 0.1157], ["C", "2i", 0.177, 0.8447, 0.0403], ["C", "2i", 0.2296, 0.0639, 0.1535], ["H", "2i", 0.1042, 0.391, 0.2065], ["H", "2i", 0.3161, 0.7261, 0.0731], ["H", "2i", 0.3693, 0.1653, 0.4173], ["H", "2i", 0.3664, 0.7023, 0.6619], ["H", "2i", 0.4017, 0.9882, 0.6689], ["N", "2i", 0.4728, 0.136, 0.3182], ["Br", "2i", 0.1919, 0.3063, 0.6393]], "relaxed_in": "r²SCAN+rVV10", "starting_structure": "a measured one from the Crystallography Open Database"}, "values": {"sites": {"C1": {"Vzz_1e21_V_per_m2": 2.87, "asymmetry": 0.21}, "C2": {"Vzz_1e21_V_per_m2": 2.87, "asymmetry": 0.17}, "C3": {"Vzz_1e21_V_per_m2": -3.16, "asymmetry": 0.53}, "H1": {"Vzz_1e21_V_per_m2": 2.74, "asymmetry": 0.07, "isotope": "2H", "quadrupole_coupling_size_MHz": 0.189, "highest_NQR_line_MHz": 0.145}, "H2": {"Vzz_1e21_V_per_m2": 2.77, "asymmetry": 0.07, "isotope": "2H", "quadrupole_coupling_size_MHz": 0.191, "highest_NQR_line_MHz": 0.147}, "H3": {"Vzz_1e21_V_per_m2": 2.44, "asymmetry": 0.05, "isotope": "2H", "quadrupole_coupling_size_MHz": 0.168, "highest_NQR_line_MHz": 0.128}, "H4": {"Vzz_1e21_V_per_m2": 2.6, "asymmetry": 0.03, "isotope": "2H", "quadrupole_coupling_size_MHz": 0.18, "highest_NQR_line_MHz": 0.136}, "H5": {"Vzz_1e21_V_per_m2": 2.67, "asymmetry": 0.04, "isotope": "2H", "quadrupole_coupling_size_MHz": 0.185, "highest_NQR_line_MHz": 0.141}, "N": {"Vzz_1e21_V_per_m2": 2.29, "asymmetry": 0.07, "isotope": "14N", "quadrupole_coupling_size_MHz": 1.13, "highest_NQR_line_MHz": 0.867}, "Br": {"Vzz_1e21_V_per_m2": -5.41, "asymmetry": 0.96, "Vzz_axis": "at 86° to the line to its nearest atom, an H", "isotope": "79Br", "quadrupole_coupling_size_MHz": 40.4, "highest_NQR_line_MHz": 23.1}}}, "ground_state": {"method": "r²SCAN+rVV10", "program": "dft", "energy_above_hull_meV_per_atom": 145, "magnetic_order": "none"}, "notes_on_the_results": {"notes": ["By Löwdin's projections, Br's p orbital along the axis of Vzz holds 1.94 electrons, and the two across it 1.87 each on average. These counts move charge from anions to cations, so they compare only between sites with like neighbours, and to about 0.03 electron. In our tests an imbalance of under 0.2 electron followed the gradient poorly.", "Where the asymmetry is near 1, Vzz's sign and axis say little.", "The remaining notes are on the crystal's structure and ground state.", "An estimate puts this formula's other structure higher. It rests on a stored DFT result in the DFT code's r²SCAN+D4, shifted by a fit to the scale of the DFT code's r²SCAN+rVV10. Only the shift depends on a structure that a learned potential relaxed."]}, "run_times": {"this_property": ["r²SCAN+rVV10 single point with electric field gradients (20 atoms, 216 k-points): 9 s on 16 vCPUs (AMD EPYC).", "r²SCAN+rVV10 single point (20 atoms, 216 k-points): 15 s on 16 vCPUs (AMD EPYC).", "Together these used 6.4 vCPU-minutes."]}}